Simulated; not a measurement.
{"formula": "CaYSc", "space_group": "C2/m", "property": "relaxed structure and formation energy", "method": {"name": "r²SCAN", "program": "dft", "known_error": "On alloys and other crystals with few anions or none in our tests, it missed measured formation enthalpies by 0.05 eV per atom and volumes by 1.5% on average. Its competing phases and elements may have used any of our builds. Put on one zero, their energies agreed within 0.13 meV per atom in nine of ten, but about one magnetic run in fifty ended in another state."}, "notes": ["A learned potential took the relaxation's first steps, and DFT finished it. No distortion of lower symmetry was looked for, except any that an order of spins or orbitals brings, so the crystal may be unstable against one.", "The hull is built from a list of measured and predicted phases of these elements, in the same method. Most of those were relaxed by a learned potential and then loosely by DFT, which in a few left the potential's cell as it was.", "In our tests the cohesive energies of 22 transition metals missed by 0.4 eV per atom on average, and a compound carries its elements' errors in proportion.", "The states at the Fermi level are averaged over about 0.1 eV.", "Our list of phases has no other structure of this formula, so none was compared."], "caution": "Some of these results are doubtful; see the notes after them.", "structure": {"cell": {"a": 12.275, "b": 3.688, "c": 9.356, "beta": 111.02}, "sites": [["Ca", "4i", 0.1565, 0, 0.0819], ["Y", "4i", 0.4999, 0, 0.3118], ["Sc", "4i", 0.1967, 0, 0.5922]], "relaxed_in": "r²SCAN", "before_relaxation": {"source": "a calculated one from the Alexandria database", "space_group": "C2/m", "cell": {"a": 12.256, "b": 3.669, "c": 9.193, "beta": 110.47}, "sites": [["Ca", "4i", 0.1561, 0, 0.0808], ["Y", "4i", 0.4995, 0, 0.3121], ["Sc", "4i", 0.1943, 0, 0.5903]]}}, "values": {"formation_energy_eV_per_atom": 0.098, "energy_above_hull_meV_per_atom": 98, "cohesive_energy_eV_per_atom": 3.31, "band_gap_eV": 0.0, "states_at_fermi_level_per_eV_per_atom": 0.93, "unenhanced_sommerfeld_coefficient_mJ_per_K2_per_mol_of_atoms": 2.2, "density_g_per_cm3": 2.92, "volume_Å3_per_atom": 32.94, "magnetic_order": "antiferromagnetic", "kind_of_order_is_decided_in_this_method": true, "net_moment_μB_per_formula_unit": 0.0, "dimensions_of_bonding": 3, "is_polar": false, "nearest_neighbours_Å": {"Sc–Sc": 3.11, "Y–Sc": 3.4, "Ca–Sc": 3.46}, "neighbours": {"Ca": "2 Sc at 3.46 Å, 5 Ca (1 at 3.59, 2 at 3.68 and 2 at 3.69 Å) and 5 Y (2 at 3.83, 2 at 3.95 and 1 at 3.99 Å) [cuboctahedron]", "Y": "5 Sc (4 at 3.40 and 1 at 3.50 Å), 3 Y (1 at 3.52 and 2 at 3.69 Å) and 5 Ca (2 at 3.83, 2 at 3.95 and 1 at 3.99 Å)", "Sc": "4 Sc (2 at 3.11 and 2 at 3.69 Å), 5 Y (4 at 3.40 and 1 at 3.50 Å) and 2 Ca at 3.46 Å"}, "lowest_mixture_of_other_formulas": [{"formula": "Ca", "share_of_atoms": 0.333}, {"formula": "Sc", "share_of_atoms": 0.333}, {"formula": "Y", "share_of_atoms": 0.333}], "energy_above_that_mixture_meV_per_atom": 98}, "notes_on_the_results": {"notes": ["The formation energy is relative to fcc Ca, hcp Y (ferromagnetic in r²SCAN, unlike the real metal; the moments lower that metal by about 40 meV per Y atom) and hcp Sc (ferromagnetic in r²SCAN, unlike the real metal; the moments lower that metal by about 40 meV per Sc atom).", "Only some starts reach its moments, and DFT often gives such a metal moments that the real one lacks, so this one's may not be real."]}, "run_times": {"relaxation_and_ground_state": ["The learned potential PET-MAD, first guess at the structure, which DFT may not use (6 atoms): 16 s on 4 vCPUs (Intel Xeon).", "r²SCAN single point, 3 runs (6 atoms): from 12 s (288 k-points, light settings) to 22 s (54 k-points, spin-polarised) on 4 vCPUs (AMD EPYC), summing to 52 s.", "r²SCAN single point, 15 runs: from 7 s (6 atoms, 288 k-points, spin-polarised, light settings) to 73 s (12 atoms, 144 k-points, spin-polarised, light settings) on 16 vCPUs, summing to 6.5 min.", "r²SCAN relaxation, 3 runs (spin-polarised): from 37 s (12 atoms, 108 k-points, 5 steps) to 61 s (6 atoms, 225 k-points, 6 steps) on 16 vCPUs (AMD EPYC), summing to 2.5 min.", "r²SCAN single point with band energies (12 atoms, 270 k-points, bands at 191 k-points, spin-polarised): 52 s on 16 vCPUs (AMD EPYC).", "Together these used 2.7 vCPU-hours."]}}